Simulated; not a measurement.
{"formula": "Sc2VCo3", "space_group": "P6_3/mmc", "property": "plasma frequency and Fermi velocity", "method": {"name": "r²SCAN", "program": "The DFT code and BoltzTraP2 26.3.1", "known_error": "In our tests on 28 metals, its plasma frequencies missed the measured ones by 13% in the median and were mostly too high, most of all in the magnets Fe and FeSn, at 1.7 and 2.6 times the measured."}, "notes": ["BoltzTraP2 interpolated the bands from 700 irreducible k-points. The sums over the Fermi surface are at 300 K, without spin–orbit coupling. The plasma frequency is Drude's, unscreened. All electrons are taken to have one mean free path λ, which isn't calculated. Correlations that make electrons heavier are left out.", "These are the figures of the magnetic order that is given, and can change much with that order.", "The remaining notes are on the crystal's structure and ground state.", "r²SCAN puts the magnetic metals Cr, Fe and Co too low in energy beside many of their compounds, so one that has been made can seem unstable, most of all where that element is among its competing phases."], "caution": "The crystal's structure or ground state is in some doubt; see the notes after the results.", "structure": {"cell": {"a": 5.041, "c": 7.51}, "sites": [["Sc", "4f", "1/3", "2/3", 0.0608], ["V", "2a", 0, 0, 0], ["Co", "6h", 0.8285, 0.657, 0.25]], "relaxed_in": "r²SCAN", "starting_structure": "a calculated one from the Alexandria database"}, "values": {"plasma_frequency_eV": 2.6, "rms_fermi_velocity_1e5_m_per_s": 2.07, "resistivity_times_mean_free_path_1e-16_ohm_m2": 16.2, "lowest_plasma_frequency_eV": 2.35, "highest_plasma_frequency_eV": 2.72, "resistivity_times_mean_free_path_along_best_axis_1e-16_ohm_m2": 15.1, "resistivity_times_mean_free_path_along_worst_axis_1e-16_ohm_m2": 18.8}, "ground_state": {"method": "r²SCAN", "program": "dft", "energy_above_hull_meV_per_atom": 57, "magnetic_order": "antiferromagnetic", "kind_of_order_is_decided_in_this_method": false}, "notes_on_the_results": {"notes": ["The plasma frequency is 2.72 eV in the ab plane and 2.35 along c, with a root mean square of 2.60. On their own k-mesh, these sums have 0.83 states per eV and atom at the Fermi level.", "The resistivity times λ is 15.1 × 10⁻¹⁶ Ω m² in the ab plane and 18.8 along c, with a harmonic mean of 16.2.", "The remaining notes are on the crystal's structure and ground state.", "The magnetic order is undecided, since the lowest states are too close to rank with confidence. DFT often gives a metal weak moments that the real one lacks, so this one's may not be real."]}, "run_times": {"this_property": ["r²SCAN single point with band energies, 8 runs (12 atoms, 700 k-points, spin-polarised): from 27 s (bands at 48 k-points) to 69 s (bands at 320 k-points) on 16 vCPUs (AMD EPYC), summing to 7.0 min.", "BoltzTraP2, band interpolation and Boltzmann transport, 4 runs (12 atoms, 20 bands): from 4 s (48 irreducible k-points) to 12 s (700 irreducible k-points) on 4 vCPUs (AMD EPYC), summing to 26 s.", "Together these used 1.9 vCPU-hours."]}}